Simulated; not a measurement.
{"formula": "NaAlO2", "space_group": "P4_12_12", "property": "band gap", "method": {"name": "HSE06, without phonons or spin–orbit coupling, but for the values that name the coupling", "program": "dft"}, "structure": {"cell": {"a": 5.308, "c": 7.055}, "sites": [["Na", "4a", 0.2069, 0.2069, 0], ["Al", "4a", 0.8092, 0.8092, 0], ["O", "8b", 0.1336, 0.7702, 0.9523]], "relaxed_in": "r²SCAN", "starting_structure": "a calculated one from the Materials Cloud three-dimensional crystals database, as copied in the data set Massive Atomic Diversity"}, "values": {"band_gap_eV": 5.46, "gap_type": "direct", "valence_top_at": "Γ", "conduction_bottom_at": "Γ", "least_direct_gap_eV": 5.46, "band_gap_with_spin_orbit_eV": 5.46}, "ground_state": {"method": "r²SCAN", "program": "dft", "energy_above_hull_meV_per_atom": 0, "band_gap_eV": 4.42, "magnetic_order": "none"}, "notes_on_the_results": {"notes": ["Spin–orbit coupling doesn't change the gap in r²SCAN on this structure, and so is taken not to change HSE06's."], "on_the_method": {"known_error": "In our tests on crystals other than halides to which it gave 4 to 6 eV, HSE06 missed 14 measured band gaps by 0.4 eV on average, nearly always too narrow, and 28 edges of absorption by as much, either way."}}, "run_times": {"this_property": ["HSE06 single point (16 atoms, 32 k-points): 12 s on 16 vCPUs (AMD EPYC).", "r²SCAN+SOC single point with band energies (16 atoms, 54 k-points, with a search for the band edges over many further k-points): 25 s on 16 vCPUs (AMD EPYC).", "Together these used 9.9 vCPU-minutes.", "Of these, the runs added for a study of the band edges with spin–orbit coupling (methods run: r²SCAN+SOC) used 6.7 vCPU-minutes.", "A calculation may also rest on runs that weren't added for it."]}}